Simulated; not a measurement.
{"material": "amorphous SiO₂/largely crystalline HfO₂ with an oxide layer of 75% Mo and 25% Ti", "family": "dipole layers between amorphous silica and largely crystalline hafnia", "design": {"dopant": "Mo", "codopant": "Ti", "share": 25}, "added_cations_1e14_per_cm2": {"Mo": 5.44, "Ti": 1.81}, "method": "Learned potentials made this structure. NEP89 quenched the two films, and PET-MAD relaxed them, and then, with every mass set to 25 u, melted the middle of the stack at 5000 K, held it at 3200 K for 4.5 ps, cooled it to 1400 K in 9 ps and then to 100 K, and relaxed it. r²SCAN at 500 eV (PAW, Γ point, dipole correction) then relaxed it for up to 12 steps, towards 0.12 eV/Å. Atoms tagged 0 stayed where the potentials put them, and those tagged 2 moved as one body. The undoped stacks' and crystalline oxides' values were calculated beforehand in the DFT code, with the same PAW files. A threshold shift is the vacuum step of a blank, which is the same stack with a layer of HfO₂, less this stack's.", "check_against_measurements": "This method missed its check: for six elements, differences between mean shifts were 0.32 V off, where 0.25 was allowed and predicting no change gives 0.44. That supports a large change's direction, and not its size. The other quantities are unchecked. No measured shift was compared for Mo. Measured with Ti alone, in other stacks: about +0.25 V for 1 nm of its oxide (Maeng et al., Applied Physics Letters 96, 082905, 2010).", "limits": "There is no silicon channel, gate metal or fixed charge, and the layer was put at the interface by hand. The potentials have no explicit long-range electrostatics. PET-MAD's energies favour large dipoles more than r²SCAN's do, so it probably exaggerates differences between layers. The slab's free faces can set its gap. The melt's height is fixed by an assumed volume for each oxide, which the added thickness mostly repeats.", "note": "This is one small glass. Its step scatters from glass to glass by 0.6 to 1.2 V, depending on the layer, so only the mean of many is a prediction. A state's shares are as the DFT code divides it among the atoms, and another division would give other shares.", "zero_of_the_shifts": "The blank only adds HfO₂ to HfO₂, which should shift nothing, yet its vacuum step lies 0.26 ± 0.05 V from that of the stack with no layer, for an unknown cause. So the zero of these shifts is unsure by about that much, and those from the blank were mostly more negative than the measured ones.", "threshold_shift_of_all_cells_V": {"mean": -0.298, "standard_error": 0.073, "cells": 119, "mean_from_the_stack_with_no_layer": -0.015}, "r2SCAN": {"vacuum_step_hafnia_less_silica_eV": -1.082, "slab_gap_eV": 2.748, "highest_filled_state_shares": {"O": 0.95, "Si": 0.0, "Hf": 0.05, "Ti": 0.0, "Mo": 0.0}, "lowest_empty_state_shares": {"O": 0.39, "Si": 0.01, "Hf": 0.02, "Ti": 0.0, "Mo": 0.57}, "threshold_shift_V": -0.917, "largest_force_left_eV_per_angstrom": 0.101, "dopants": {"Mo": {"effective_coordination_number": 4.01, "oxygen_bond_angstrom": 1.791, "share_of_its_oxygens_on_Si": 0.15, "share_of_its_oxygens_on_Hf": 0.5}, "Ti": {"effective_coordination_number": 4.03, "oxygen_bond_angstrom": 1.841, "share_of_its_oxygens_on_Si": 0.22, "share_of_its_oxygens_on_Hf": 0.44}}, "Si_O_Si_bridges": 45, "oxygens_on_one_Si": 6, "O_O_bonds": 0}, "HSE06_on_that_structure": {"vacuum_step_hafnia_less_silica_eV": -1.175, "slab_gap_eV": 3.843}, "structure_from_the_learned_potentials": {"cell_angstrom": [10.5, 10.5, 30.0], "elements": "O O O O Si O O Si O O O Si O O Si O O Si O O O O O O O O O O Si O Si O Si O O Si O Si O O O O Si O Si O O Si O O Si Si Si O O Si O O O O O Si Si O Si Si O Si Si Si O O O O O O O O O O O Hf Hf O Hf Hf O O O O O O O O O O O O O Hf O Hf O Hf O O O Hf O O O O Hf O O O O O Hf O Hf O Hf Hf Hf Hf Hf Hf Hf Hf O O O Hf Hf O O Hf O O O Hf O Hf O O O O O Ti O O O O O O Mo O O O O O O O O Mo O Ti Mo Mo O Mo Mo O", "tags": "101111010100111100110011010010011000100010010101010101110000000101001001112111112221212111222121222222121211122211112212112111112122122222221112111111111111111111111111111111", "positions_angstrom": [[1.182, 1.913, 9.745], [8.316, 8.392, 5.234], [4.356, 6.939, 13.886], [0.313, 9.793, 12.051], [1.534, 2.507, 11.231], [8.617, 4.841, 12.023], [6.318, 6.711, 5.055], [4.189, 3.481, 10.137], [1.421, 1.264, 5.309], [4.163, 2.048, 9.323], [6.534, 1.057, 5.734], [5.37, 5.598, 5.747], [4.329, 9.848, 10.058], [4.235, 4.85, 9.252], [9.129, 7.613, 10.461], [0.178, 3.223, 11.819], [9.181, 1.003, 5.375], [1.27, 0.757, 8.606], [5.547, 3.311, 11.065], [8.059, 2.36, 11.563], [0.269, 9.429, 5.51], [5.67, 9.144, 5.542], [8.589, 7.506, 11.971], [3.513, 7.446, 9.013], [2.613, 5.385, 7.35], [6.538, 6.25, 12.886], [7.86, 4.992, 7.911], [8.038, 2.604, 7.092], [5.448, 7.443, 12.756], [3.978, 0.631, 5.51], [2.709, 4.539, 5.966], [8.952, 6.227, 9.712], [3.843, 8.333, 10.354], [3.137, 3.019, 6.263], [5.168, 0.045, 7.807], [8.206, 8.943, 8.134], [1.266, 9.892, 9.449], [0.126, 0.5, 5.892], [1.202, 4.577, 5.373], [2.591, 0.856, 7.679], [2.813, 3.501, 11.028], [9.595, 8.329, 7.555], [6.825, 8.054, 5.816], [4.88, 7.465, 11.245], [2.78, 1.459, 6.178], [6.381, 1.006, 10.016], [8.992, 4.563, 5.572], [8.142, 6.178, 12.762], [10.44, 6.802, 5.581], [5.824, 5.032, 15.984], [10.389, 5.257, 6.054], [1.088, 9.068, 10.83], [3.793, 6.082, 8.19], [0.213, 7.795, 10.436], [9.341, 3.675, 9.71], [6.504, 1.994, 11.305], [3.939, 5.173, 5.078], [8.042, 10.459, 7.568], [7.034, 8.044, 7.445], [0.086, 0.824, 7.505], [4.993, 6.322, 7.147], [9.786, 8.22, 5.94], [7.77, 4.099, 6.561], [8.278, 8.802, 9.733], [9.235, 4.966, 8.78], [4.976, 0.623, 9.287], [6.305, 4.276, 5.903], [5.329, 0.082, 6.184], [9.169, 3.511, 11.314], [7.97, 1.132, 6.456], [10.423, 5.112, 7.688], [2.532, 8.516, 11.282], [7.134, 7.048, 20.905], [1.8, 6.918, 20.854], [5.734, 7.113, 24.891], [2.324, 9.286, 20.301], [4.533, 3.577, 21.254], [7.079, 3.641, 20.879], [10.363, 3.047, 16.332], [9.844, 8.831, 19.298], [8.496, 1.861, 23.129], [1.776, 8.858, 24.517], [4.363, 0.109, 23.418], [5.793, 7.958, 16.951], [9.61, 3.611, 23.418], [3.475, 3.371, 19.399], [5.775, 5.356, 22.935], [2.286, 1.526, 19.816], [7.269, 0.341, 20.665], [3.314, 6.208, 16.415], [8.176, 7.107, 24.943], [2.924, 0.109, 24.942], [3.248, 5.36, 23.13], [2.659, 3.574, 17.611], [0.483, 7.111, 24.889], [4.832, 1.704, 19.282], [5.734, 3.609, 24.893], [0.526, 8.857, 22.932], [2.924, 3.609, 24.945], [1.776, 5.359, 24.517], [8.175, 0.108, 24.941], [7.028, 8.858, 24.518], [8.226, 0.103, 17.342], [1.777, 1.857, 24.517], [5.382, 4.046, 18.721], [0.525, 5.36, 22.931], [10.13, 0.106, 21.217], [0.548, 8.734, 20.889], [4.704, 0.026, 21.27], [3.247, 1.86, 23.129], [8.498, 8.858, 23.128], [8.496, 5.36, 23.127], [6.01, 8.754, 20.81], [3.811, 5.636, 19.529], [7.253, 8.89, 19.026], [7.547, 2.8, 17.24], [8.175, 3.61, 24.945], [5.774, 1.851, 22.935], [8.588, 7.062, 19.384], [0.524, 1.85, 22.933], [1.764, 3.593, 15.949], [9.864, 3.627, 21.339], [7.027, 1.857, 24.519], [3.632, 0.082, 19.481], [8.828, 1.68, 16.089], [0.41, 5.291, 20.786], [0.497, 2.065, 20.695], [5.951, 5.248, 20.598], [4.362, 3.61, 23.421], [6.065, 1.979, 20.893], [2.924, 7.108, 24.943], [5.775, 8.857, 22.935], [4.64, 7.22, 21.315], [9.613, 0.11, 23.416], [7.027, 5.359, 24.519], [3.247, 8.859, 23.128], [0.484, 3.611, 24.887], [4.362, 7.111, 23.418], [5.734, 0.11, 24.891], [0.483, 0.109, 24.889], [8.555, 7.578, 17.208], [8.762, 0.051, 19.35], [9.766, 7.118, 21.295], [9.613, 7.11, 23.416], [10.02, 5.737, 19.131], [3.388, 4.21, 14.663], [1.862, 1.437, 12.404], [3.277, 10.314, 17.417], [5.953, 1.132, 12.577], [6.746, 4.353, 17.577], [7.178, 5.654, 18.896], [0.696, 5.183, 15.232], [2.324, 7.577, 18.247], [9.999, 0.884, 14.436], [0.53, 0.206, 17.046], [7.275, 9.297, 15.219], [7.294, 8.76, 16.96], [4.59, 8.669, 19.301], [8.62, 3.412, 14.576], [8.56, 5.128, 16.774], [1.731, 3.862, 20.375], [1.762, 9.608, 14.715], [2.178, 1.687, 15.354], [5.952, 8.931, 13.086], [9.797, 1.721, 19.195], [3.204, 7.329, 19.663], [8.797, 6.18, 14.241], [0.834, 0.315, 13.463], [2.006, 0.109, 16.204], [6.139, 0.054, 14.102], [4.664, 0.135, 14.904], [4.309, 5.624, 15.213], [9.409, 4.782, 15.327], [7.163, 1.249, 14.94]]}, "structure_after_r2SCAN": {"cell_angstrom": [10.5, 10.5, 30.0], "elements": "O O O O Si O O Si O O O Si O O Si O O Si O O O O O O O O O O Si O Si O Si O O Si O Si O O O O Si O Si O O Si O O Si Si Si O O Si O O O O O Si Si O Si Si O Si Si Si O O O O O O O O O O O Hf Hf O Hf Hf O O O O O O O O O O O O O Hf O Hf O Hf O O O Hf O O O O Hf O O O O O Hf O Hf O Hf Hf Hf Hf Hf Hf Hf Hf O O O Hf Hf O O Hf O O O Hf O Hf O O O O O Ti O O O O O O Mo O O O O O O O O Mo O Ti Mo Mo O Mo Mo O", "tags": "101111010100111100110011010010011000100010010101010101110000000101001001112111112221212111222121222222121211122211112212112111112122122222221112111111111111111111111111111111", "positions_angstrom": [[1.194, 1.934, 9.718], [8.316, 8.392, 5.234], [4.563, 7.18, 13.944], [0.342, 9.748, 12.029], [1.579, 2.511, 11.197], [8.692, 4.855, 12.038], [6.318, 6.711, 5.055], [4.223, 3.491, 10.123], [1.421, 1.264, 5.309], [4.19, 2.061, 9.307], [6.534, 1.057, 5.734], [5.37, 5.598, 5.747], [4.329, 9.876, 10.059], [4.258, 4.852, 9.236], [9.183, 7.619, 10.428], [0.231, 3.209, 11.814], [9.181, 1.003, 5.375], [1.27, 0.757, 8.606], [5.585, 3.326, 11.039], [8.102, 2.377, 11.547], [0.269, 9.429, 5.51], [5.67, 9.144, 5.542], [8.709, 7.529, 11.954], [3.567, 7.437, 9.048], [2.613, 5.385, 7.35], [6.67, 6.328, 12.92], [7.86, 4.992, 7.911], [8.038, 2.604, 7.092], [5.644, 7.59, 12.774], [3.978, 0.631, 5.51], [2.709, 4.539, 5.966], [8.948, 6.237, 9.694], [3.904, 8.347, 10.375], [3.137, 3.019, 6.263], [5.168, 0.045, 7.807], [8.206, 8.943, 8.134], [1.298, 9.902, 9.455], [0.126, 0.5, 5.892], [1.202, 4.577, 5.373], [2.591, 0.856, 7.679], [2.843, 3.52, 11.004], [9.595, 8.329, 7.555], [6.825, 8.054, 5.816], [5.002, 7.583, 11.287], [2.78, 1.459, 6.178], [6.401, 1.007, 10.029], [8.992, 4.563, 5.572], [8.276, 6.217, 12.773], [10.44, 6.802, 5.581], [6.202, 5.301, 15.965], [10.389, 5.257, 6.054], [1.132, 9.039, 10.811], [3.793, 6.082, 8.19], [0.27, 7.774, 10.358], [9.376, 3.69, 9.716], [6.544, 2.018, 11.302], [3.939, 5.173, 5.078], [8.042, 10.459, 7.568], [7.034, 8.044, 7.445], [0.086, 0.824, 7.505], [4.993, 6.322, 7.147], [9.786, 8.22, 5.94], [7.77, 4.099, 6.561], [8.314, 8.815, 9.731], [9.235, 4.966, 8.78], [4.997, 0.636, 9.288], [6.305, 4.276, 5.903], [5.329, 0.082, 6.184], [9.221, 3.521, 11.321], [7.97, 1.132, 6.456], [10.423, 5.112, 7.688], [2.574, 8.495, 11.282], [7.473, 7.288, 20.906], [2.142, 7.168, 20.834], [6.092, 7.375, 24.887], [2.679, 9.513, 20.29], [4.875, 3.828, 21.244], [7.405, 3.894, 20.844], [10.707, 3.247, 16.261], [10.22, 9.078, 19.273], [8.855, 2.124, 23.125], [2.135, 9.12, 24.514], [4.721, 0.372, 23.414], [6.095, 8.378, 16.992], [9.969, 3.874, 23.414], [3.811, 3.618, 19.401], [6.133, 5.618, 22.931], [2.624, 1.779, 19.833], [7.614, 0.602, 20.672], [3.648, 6.338, 16.467], [8.534, 7.37, 24.94], [3.282, 0.371, 24.938], [3.606, 5.622, 23.126], [2.942, 3.833, 17.634], [0.842, 7.373, 24.886], [5.167, 1.948, 19.268], [6.092, 3.871, 24.889], [0.884, 9.12, 22.929], [3.283, 3.871, 24.942], [2.134, 5.621, 24.514], [8.534, 0.371, 24.938], [7.387, 9.12, 24.515], [8.505, 0.332, 17.339], [2.135, 2.119, 24.514], [5.7, 4.276, 18.654], [0.883, 5.622, 22.927], [10.465, 0.352, 21.205], [0.899, 8.976, 20.882], [5.041, 0.286, 21.262], [3.606, 2.123, 23.125], [8.857, 9.121, 23.125], [8.854, 5.622, 23.124], [6.366, 9.016, 20.807], [4.184, 5.883, 19.558], [7.63, 9.127, 19.065], [7.886, 3.022, 17.21], [8.533, 3.873, 24.941], [6.133, 2.113, 22.932], [8.923, 7.307, 19.372], [0.882, 2.112, 22.93], [2.112, 3.853, 15.948], [10.206, 3.886, 21.334], [7.385, 2.12, 24.516], [3.957, 0.338, 19.471], [9.138, 1.9, 16.048], [0.756, 5.546, 20.78], [0.827, 2.325, 20.685], [6.28, 5.507, 20.592], [4.72, 3.873, 23.418], [6.399, 2.226, 20.886], [3.283, 7.371, 24.939], [6.134, 9.119, 22.931], [4.985, 7.49, 21.314], [9.971, 0.372, 23.412], [7.386, 5.621, 24.516], [3.606, 9.121, 23.124], [0.842, 3.873, 24.883], [4.721, 7.373, 23.415], [6.093, 0.372, 24.887], [0.842, 0.372, 24.886], [8.853, 7.786, 17.209], [9.113, 0.288, 19.363], [10.106, 7.381, 21.288], [9.971, 7.372, 23.412], [10.357, 5.983, 19.129], [3.756, 4.396, 14.662], [1.962, 1.406, 12.319], [3.465, 10.513, 17.444], [6.032, 1.209, 12.617], [7.092, 4.589, 17.571], [7.496, 5.9, 18.885], [1.009, 5.402, 15.198], [2.716, 7.781, 18.23], [10.237, 1.013, 14.377], [0.744, 0.532, 16.94], [7.68, 9.445, 15.154], [7.661, 9.029, 16.929], [4.943, 8.935, 19.303], [8.903, 3.559, 14.6], [8.963, 5.327, 16.795], [2.064, 4.115, 20.367], [2.014, 9.818, 14.703], [2.578, 1.938, 15.41], [6.262, 9.037, 13.074], [10.139, 1.961, 19.179], [3.572, 7.586, 19.666], [9.015, 6.259, 14.205], [0.968, 0.287, 13.397], [2.265, 0.358, 16.177], [6.427, 0.156, 14.126], [5.009, 0.16, 15.025], [4.644, 5.825, 15.23], [9.737, 4.94, 15.323], [7.454, 1.388, 14.901]]}, "run_times": ["melt and quench of 2 cells with the learned potential PET-MAD, 64 runs (174 atoms): 2,381 to 6,620 s each on 4 vCPUs (AMD EPYC, Intel Xeon).", "r²SCAN relaxation, 127 runs (174 atoms): 99 to 1,526 s each on 16 vCPUs (AMD EPYC, Intel Xeon).", "HSE06 single point, 4 runs (174 atoms): 614 to 946 s each on 16 vCPUs (AMD EPYC, Intel Xeon)."]}